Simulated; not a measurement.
{"formula": "Rb2SrMgBr6", "space_group": "P2_1/c", "property": "refractive index and optical absorption", "method": {"name": "r²SCAN+rVV10 by independent particles, moved to HSE06's gap, without excitons, local fields, phonons or spin–orbit coupling", "program": "dft", "known_error": "In our tests on 54 crystals with direct gaps over 1.2 eV, it missed the refractive index measured below the gap by 3% on average, while Abbe numbers were about a quarter too high, and absorption near the edge was often only half the measured."}, "notes": ["The onsets rest on HSE06's gap, which is too narrow in such halides, and leave out excitons, which lower a real edge and so take back part of that error. In our tests on five, that gap lay from 1.5 eV under the measured edge of absorption to 0.3 above it.", "The remaining notes are on the crystal's structure and ground state.", "The gap of a halide in r²SCAN+rVV10 is typically 25 to 35% too narrow, by our tests."], "caution": "Some of these results are doubtful; see the notes after them.", "structure": {"cell": {"a": 7.637, "b": 7.936, "c": 13.39, "beta": 124.45}, "sites": [["Rb", "4e", 0.2725, 0.066, 0.752], ["Sr", "2a", 0, 0, 0], ["Mg", "2d", 0.5, 0, 0.5], ["Br", "4e", 0.1862, 0.0114, 0.2653], ["Br", "4e", 0.2521, 0.6859, 0.0398], ["Br", "4e", 0.3579, 0.2155, 0.0405]], "relaxed_in": "r²SCAN+rVV10", "starting_structure": "a calculated one from the Alexandria database"}, "values": {"refractive_index_at_long_wavelengths": 1.73, "electronic_permittivity": 3.0, "refractive_index_at_589_nm": 1.76, "birefringence_at_long_wavelengths": 0.003, "birefringence_at_589_nm": 0.003, "abbe_number": 36, "onset_of_direct_absorption_at_1_per_μm_eV": 5.66, "onset_above_band_gap_eV": 0.11, "onset_of_direct_absorption_at_10_per_μm_eV": 6.34, "direct_absorption_at_589_nm_per_μm": 0, "efficiency_of_an_ideal_solar_cell_0.5_μm_thick_by_direct_absorption_percent": 0.0}, "ground_state": {"method": "r²SCAN+rVV10", "program": "dft", "energy_above_hull_meV_per_atom": 25, "magnetic_order": "none"}, "notes_on_the_results": {"notes": ["Every transition is moved up by 0.53 eV, which makes the least direct gap 5.58 eV, as in HSE06. The band gap in HSE06 is 5.55 eV, and without phonons nothing is absorbed between the two.", "The transition across r²SCAN+rVV10's least direct gap, at Γ, is forbidden or nearly so: its Kane energy 2|p|²/m is under 0.01 eV. The first transition at that point whose mean Kane energy is 1 eV or more lies 0.07 eV higher.", "The polarisations' onsets lie close together: their spread, from where one reaches 1 per μm to where all do, is 0.03 eV.", "Up to 13 eV, the mean ε₂, smoothed by 0.1 eV, has peaks of 3.9 at 7.3 eV and 4.9 at 8.4 eV.", "Spin–orbit coupling, which is left out, narrows the band gap by 0.07 eV, and may move the onsets by as much."]}, "run_times": {"this_property": ["HSE06 single point with band energies (20 atoms, 8 k-points, bands at 4 k-points): 40 s on 16 vCPUs (Intel Xeon).", "r²SCAN+rVV10 single point with independent-particle optics (20 atoms, 24 k-points, 12-point k-mesh for the optics, 205 bands, k·p interpolation between the k-points): 3.2 min on 4 vCPUs (Intel Xeon).", "r²SCAN+rVV10 single point with independent-particle optics (20 atoms, 24 k-points, 1 k-point for the optics, 72 empty bands): 25 s on 16 vCPUs (Intel Xeon).", "Together these used 30 vCPU-minutes."]}}